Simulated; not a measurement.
{"series": "ZrO2 with 2 X on cation sites, 1 Ge on cation sites and 1 anion vacancy, in a cell of 32 formula units, stress-free", "what_changes": "the element X", "about": "These values are gathered from the members' own records, and the series may have further members that aren't given here. A pair of members is compared in the methods that have both. The methods disagree on it if two put it in opposite orders, each by more than any stated margin, and it's otherwise too close to tell if one is within that margin. Signs are counted likewise. A percentage is null where the mean size is within the margin. Agreement between methods doesn't show that they're right.", "quantities": [{"quantity": "the monoclinic (P2₁/c) phase's energy over the polar phase's, in meV per formula unit", "methods_and_checks": ["DFT, from structures that the learned potential PET-MAD proposed. Each semilocal functional has its own relaxations, and any other method is a single point on those of r²SCAN+rVV10. The nearest checks against measurements follow, for r²SCAN+rVV10. The tetragonal phase's energy over the monoclinic's at 0 K, against the heats of that change in hot HfO2 and ZrO2: 28% too high on 2 values (mark 30%); the change is 98% off. This missed our marks. Whether the dopants with which one lab found a high remanent polarisation (Y, La, Sr, Ba, Nd, Sm and Er) favour polar over monoclinic HfO2, at 6.25%, more than those with a low one (Al, Ga, In, Mg, Co and Ni): 42 of 42 pairs go the right way. This met our marks. The order within either group wasn't tested. Which way HfO2's phases move with more Y, Sr, Ba, Mg or Ce, against experiment: 5 of 6 go the right way. This met our marks. The wrong one is Mg's."], "members": [{"member": "Al", "note": "Its own record lists a doubt. The cell that is listed as the polar phase is strongly distorted, and lies 28% of the way to the tetragonal phase.", "r²SCAN": -33.1, "PBEsol": -36.5, "LDA": -22.3, "HSE06": -46.9}, {"member": "Y", "r²SCAN+rVV10": -19.8, "r²SCAN": -36.5, "PBEsol": -38.8, "LDA": -23.3, "HSE06": -50.4}, {"member": "La", "r²SCAN+rVV10": -13.7, "r²SCAN": -29.9, "PBEsol": -31.4, "LDA": -15.7, "HSE06": -42.5}, {"member": "Gd", "r²SCAN": -35.0, "PBEsol": -37.5, "LDA": -22.0, "HSE06": -48.6}]}, {"quantity": "the tetragonal (P4₂/nmc) phase's energy over the polar phase's, in meV per formula unit", "methods_and_checks": ["DFT, from structures that the learned potential PET-MAD proposed. Each semilocal functional has its own relaxations, and any other method is a single point on those of r²SCAN+rVV10. The nearest checks against measurements follow, for r²SCAN+rVV10. The tetragonal phase's energy over the monoclinic's at 0 K, against the heats of that change in hot HfO2 and ZrO2: 28% too high on 2 values (mark 30%); the change is 98% off. This missed our marks. Whether the dopants with which one lab found a high remanent polarisation (Y, La, Sr, Ba, Nd, Sm and Er) favour polar over monoclinic HfO2, at 6.25%, more than those with a low one (Al, Ga, In, Mg, Co and Ni): 42 of 42 pairs go the right way. This met our marks. The order within either group wasn't tested. Which way HfO2's phases move with more Y, Sr, Ba, Mg or Ce, against experiment: 5 of 6 go the right way. This met our marks. The wrong one is Mg's."], "members": [{"member": "Al", "note": "Its own record lists a doubt. The cell that is listed as the polar phase is strongly distorted, and lies 28% of the way to the tetragonal phase.", "r²SCAN": -22.0, "PBEsol": -19.5, "LDA": -31.1, "HSE06": -22.4}, {"member": "Y", "r²SCAN+rVV10": -27.6, "r²SCAN": -20.7, "PBEsol": -26.0, "LDA": -44.2, "HSE06": -19.2}, {"member": "La", "r²SCAN+rVV10": -36.1, "r²SCAN": -30.7, "PBEsol": -34.0, "LDA": -48.5, "HSE06": -29.1}, {"member": "Gd", "r²SCAN+rVV10": -30.8, "r²SCAN": -24.0, "PBEsol": -29.0, "LDA": -46.6, "HSE06": -22.7}]}, {"quantity": "the polar phase's gap, in eV", "methods_and_checks": ["DFT, from structures that the learned potential PET-MAD proposed. Each semilocal functional has its own relaxations, and any other method is a single point on those of r²SCAN+rVV10. The gap counts a defect's level. The nearest checks against measurements follow. The HSE06 gap, against a film of Hf0.5Zr0.5O2: 6% too high on 1 value (mark 10%). This met our marks."], "members": [{"member": "Al", "note": "Its own record lists a doubt. The cell that is listed as the polar phase is strongly distorted, and lies 28% of the way to the tetragonal phase.", "r²SCAN+rVV10": 4.07, "r²SCAN": 4.1, "PBEsol": 3.63, "LDA": 3.63, "HSE06": 5.19}, {"member": "Y", "r²SCAN+rVV10": 4.07, "r²SCAN": 4.08, "PBEsol": 3.59, "LDA": 3.63, "HSE06": 5.17}, {"member": "La", "r²SCAN+rVV10": 4.19, "r²SCAN": 4.21, "PBEsol": 3.69, "LDA": 3.68, "HSE06": 5.31}, {"member": "Gd", "r²SCAN+rVV10": 4.1, "r²SCAN": 4.1, "PBEsol": 3.62, "LDA": 3.66, "HSE06": 5.21}], "agreement": {"margin": 0.03, "all methods": {"on_each_member's_sign": {"agree": 4, "disagree": 0}, "on_each_pair's_order": {"agree": 2, "disagree": 0, "too_close_to_tell": 4}}, "r²SCAN against r²SCAN+rVV10": {"on_each_member's_sign": {"agree": 4, "disagree": 0}, "on_each_pair's_order": {"agree": 3, "disagree": 0, "too_close_to_tell": 3}, "mean_difference": 0.015, "mean_absolute_difference_as_percent_of_the_mean_size": 0.4, "mean_absolute_difference_in_changes_between_members_as_percent_of_their_mean_size": 25.6}, "PBEsol against r²SCAN+rVV10": {"on_each_member's_sign": {"agree": 4, "disagree": 0}, "on_each_pair's_order": {"agree": 3, "disagree": 0, "too_close_to_tell": 3}, "mean_difference": -0.475, "mean_absolute_difference_as_percent_of_the_mean_size": 11.6, "mean_absolute_difference_in_changes_between_members_as_percent_of_their_mean_size": 46.2}, "LDA against r²SCAN+rVV10": {"on_each_member's_sign": {"agree": 4, "disagree": 0}, "on_each_pair's_order": {"agree": 2, "disagree": 0, "too_close_to_tell": 4}, "mean_difference": -0.458, "mean_absolute_difference_as_percent_of_the_mean_size": 11.1, "mean_absolute_difference_in_changes_between_members_as_percent_of_their_mean_size": 53.8}, "HSE06 against r²SCAN+rVV10": {"on_each_member's_sign": {"agree": 4, "disagree": 0}, "on_each_pair's_order": {"agree": 3, "disagree": 0, "too_close_to_tell": 3}, "mean_difference": 1.11, "mean_absolute_difference_as_percent_of_the_mean_size": 27.1, "mean_absolute_difference_in_changes_between_members_as_percent_of_their_mean_size": 17.9}}}, {"quantity": "the barrier to uniform reversal by the tetragonal structure, in meV per formula unit", "methods_and_checks": ["DFT, from structures that the learned potential PET-MAD proposed. Each semilocal functional has its own relaxations, and any other method is a single point on those of r²SCAN+rVV10. A barrier is its top over the starting state, so it leaves out the larger climb from any lower structure on the way. Barriers have no measured values. The nearest checks against measurements follow, for r²SCAN+rVV10. The steepest slope of a uniform reversal's energy against its polarisation, on the route where it's least, against the coercive fields along c of (111) HfO2 films with Ce, Y or Zr: 7.7 times as large on 5 values (mark 50%). This missed our marks. Films switch by nuclei and moving walls."], "members": [{"member": "Al", "note": "No value, as the reversed state relaxed to a structure nearer to the tetragonal phase."}, {"member": "Y", "r²SCAN+rVV10": 31.9, "r²SCAN": 31.8, "PBEsol": 31.1, "LDA": 28.4, "HSE06": 32.1}, {"member": "La", "note": "Its own record lists a doubt. In LDA, the reversed state of the route by the tetragonal structure relaxed to a structure nearer to the tetragonal phase. The free path reaches the same state as the route by the tetragonal structure over a lower top whose rows are also in step, so that band's barrier may be only an upper bound. The rest of the free path needn't be uniform, though.", "r²SCAN": 25.6, "PBEsol": 24.2, "HSE06": 26.3}, {"member": "Gd", "note": "Its own record lists a doubt. The free path reaches the same state as the route by the tetragonal structure over a lower top whose rows are also in step, so that band's barrier may be only an upper bound. The rest of the free path needn't be uniform, though.", "PBEsol": 28.7, "LDA": 26.0}]}, {"quantity": "the barrier to uniform reversal across the cation planes, in meV per formula unit", "methods_and_checks": ["DFT, from structures that the learned potential PET-MAD proposed. Each semilocal functional has its own relaxations, and any other method is a single point on those of r²SCAN+rVV10. A barrier is its top over the starting state, so it leaves out the larger climb from any lower structure on the way. Barriers have no measured values. The nearest checks against measurements follow, for r²SCAN+rVV10. The steepest slope of a uniform reversal's energy against its polarisation, on the route where it's least, against the coercive fields along c of (111) HfO2 films with Ce, Y or Zr: 7.7 times as large on 5 values (mark 50%). This missed our marks. Films switch by nuclei and moving walls."], "members": [{"member": "Al", "note": "Its own record lists a doubt. The cell that is listed as the polar phase is strongly distorted, and lies 28% of the way to the tetragonal phase.", "r²SCAN": 164.8, "PBEsol": 145.8, "LDA": 141.6, "HSE06": 183.1}, {"member": "Y", "r²SCAN+rVV10": 125.1, "r²SCAN": 137.5, "PBEsol": 126.2, "LDA": 122.9, "HSE06": 157.1}, {"member": "La", "note": "Its own record lists a doubt. In LDA, the reversed state of the route across the cation planes relaxed to a structure nearer to the tetragonal phase.", "r²SCAN+rVV10": 126.7, "r²SCAN": 138.7, "PBEsol": 126.5, "HSE06": 157.7}, {"member": "Gd", "r²SCAN+rVV10": 123.2, "r²SCAN": 135.6, "PBEsol": 124.3, "LDA": 120.9, "HSE06": 155.4}]}, {"quantity": "the barrier on the lowest free path found, in meV per formula unit", "methods_and_checks": ["DFT, from structures that the learned potential PET-MAD proposed. Each semilocal functional has its own relaxations, and any other method is a single point on those of r²SCAN+rVV10. A barrier is its top over the starting state, so it leaves out the larger climb from any lower structure on the way. On a free path the rows of atoms needn't reverse in step, so its barrier depends on the cell's size. The main method is r²SCAN+rVV10. The other methods have only the saddle that is highest in the main one. Barriers have no measured values. The nearest checks against measurements follow, for r²SCAN+rVV10. The steepest slope of a uniform reversal's energy against its polarisation, on the route where it's least, against the coercive fields along c of (111) HfO2 films with Ce, Y or Zr: 7.7 times as large on 5 values (mark 50%). This missed our marks. Films switch by nuclei and moving walls."]}, {"quantity": "the polarisation that reverses by the tetragonal structure, in μC/cm²", "methods_and_checks": ["DFT, from structures that the learned potential PET-MAD proposed. Each semilocal functional has its own relaxations, and any other method is a single point on those of r²SCAN+rVV10. The nearest checks against measurements follow, for r²SCAN+rVV10. The polarisation by the tetragonal route, against spontaneous ones inferred from Y-doped HfO2 films: 12% off on 3 values (mark 20%). This met our marks. That polarisation, against √3 times the remanent one of (111) HfO2 films with Ce, Y or Zr: 2.1 times as large on 5 values (mark 20%); the changes are 46% off; 2 of 2 go the right way. This missed our marks. A remanent value counts only the part of a film that is polar and switches."], "members": [{"member": "Al", "note": "No value, as the reversed state relaxed to a structure nearer to the tetragonal phase."}, {"member": "Y", "r²SCAN+rVV10": 43.7, "r²SCAN": 42.2, "PBEsol": 45.4, "LDA": 45.7}, {"member": "La", "note": "Its own record lists a doubt. In LDA, the reversed state of the route by the tetragonal structure relaxed to a structure nearer to the tetragonal phase.", "r²SCAN+rVV10": 42.1, "r²SCAN": 40.3, "PBEsol": 43.2}, {"member": "Gd", "r²SCAN+rVV10": 43.3, "r²SCAN": 41.8, "PBEsol": 45.0, "LDA": 45.2}], "agreement": {"margin": 0.3, "all methods": {"on_each_member's_sign": {"agree": 3, "disagree": 0}, "on_each_pair's_order": {"agree": 3, "disagree": 0}}, "r²SCAN against r²SCAN+rVV10": {"on_each_member's_sign": {"agree": 3, "disagree": 0}, "on_each_pair's_order": {"agree": 3, "disagree": 0}, "mean_difference": -1.6, "mean_absolute_difference_as_percent_of_the_mean_size": 3.7, "mean_absolute_difference_in_changes_between_members_as_percent_of_their_mean_size": 18.8}, "PBEsol against r²SCAN+rVV10": {"on_each_member's_sign": {"agree": 3, "disagree": 0}, "on_each_pair's_order": {"agree": 3, "disagree": 0}, "mean_difference": 1.5, "mean_absolute_difference_as_percent_of_the_mean_size": 3.5, "mean_absolute_difference_in_changes_between_members_as_percent_of_their_mean_size": 37.5}, "LDA against r²SCAN+rVV10": {"on_each_member's_sign": {"agree": 2, "disagree": 0}, "on_each_pair's_order": {"agree": 1, "disagree": 0}, "mean_difference": 1.95, "mean_absolute_difference_as_percent_of_the_mean_size": 4.5, "mean_absolute_difference_in_changes_between_members_as_percent_of_their_mean_size": 25.0}}}, {"quantity": "the polarisation that reverses across the cation planes, in μC/cm²", "methods_and_checks": ["DFT, from structures that the learned potential PET-MAD proposed. Each semilocal functional has its own relaxations, and any other method is a single point on those of r²SCAN+rVV10. The nearest checks against measurements follow, for r²SCAN+rVV10. The polarisation by the tetragonal route, against spontaneous ones inferred from Y-doped HfO2 films: 12% off on 3 values (mark 20%). This met our marks. That polarisation, against √3 times the remanent one of (111) HfO2 films with Ce, Y or Zr: 2.1 times as large on 5 values (mark 20%); the changes are 46% off; 2 of 2 go the right way. This missed our marks. A remanent value counts only the part of a film that is polar and switches."], "members": [{"member": "Al", "note": "Its own record lists a doubt. The cell that is listed as the polar phase is strongly distorted, and lies 28% of the way to the tetragonal phase.", "r²SCAN": 82.9, "PBEsol": 78.8, "LDA": 79.2}, {"member": "Y", "r²SCAN+rVV10": 70.1, "r²SCAN": 71.1, "PBEsol": 69.4, "LDA": 70.1}, {"member": "La", "note": "Its own record lists a doubt. In LDA, the reversed state of the route across the cation planes relaxed to a structure nearer to the tetragonal phase.", "r²SCAN+rVV10": 73.0, "r²SCAN": 73.8, "PBEsol": 72.2}, {"member": "Gd", "r²SCAN+rVV10": 70.3, "r²SCAN": 71.3, "PBEsol": 69.7, "LDA": 70.4}]}]}